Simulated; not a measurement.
{"series": "CH2CNCH* → CH2CNC* + H*, on the clean faces of conductors", "what_changes": "the face", "about": "These values are gathered from the members' own records, and the series may have further members that aren't given here. A pair of members is compared in the methods that have both. The methods disagree on it if two put it in opposite orders, each by more than any stated margin, and it's otherwise too close to tell if one is within that margin. Signs are counted likewise. A percentage is null where the mean size is within the margin. Agreement between methods doesn't show that they're right.", "quantities": [{"quantity": "the reaction's energy, in eV", "methods_and_checks": ["Plane-wave PAW DFT. rev-vdW-DF2 made the structures and vibrations, from starts that learned potentials proposed, and r²SCAN+rVV10, optB88-vdW and RPBE are single points on those structures. optB88-vdW is close kin to rev-vdW-DF2, so their agreement shows little, and RPBE has no dispersion, so it binds large fragments too weakly. A star marks what is adsorbed. Each fragment is alone in its cell on a clean face, where a film that grows is crowded and rough. Energies are electronic, with no zero-point energy unless they say so. Against 9 binding energies of H, O and small molecules on Ru, Rh and Ir, derived from measurements, the mean absolute error was 0.33 eV (29% of the mean size) in rev-vdW-DF2, 0.49 (43%) in r²SCAN+rVV10, 0.33 (29%) in optB88-vdW and 0.29 (25%) in RPBE. In rev-vdW-DF2, all of them were too strong. RPBE's error is mostly that of NH₃ and two alkanes, which it binds too weakly or not at all. In rev-vdW-DF2, 7 differences between them of over 0.2 eV (0.61 on average) were 25% off, and 100% had the right sign. So rev-vdW-DF2 missed our pass mark (0.2 eV and 25%, with differences under 50% off and 85% right in sign). Trends between faces are barely tested. No measured case had a halogen, a precursor or a large ligand, or was on Mo or a compound."], "members": [{"member": "Ir(111)", "rev-vdW-DF2": 0.12, "r²SCAN+rVV10": -0.08, "optB88-vdW": 0.27, "RPBE": 0.29}, {"member": "RuAl(100)", "rev-vdW-DF2": 0.89, "r²SCAN+rVV10": 0.97, "optB88-vdW": 0.8, "RPBE": 0.76}], "agreement": {"margin": 0.05, "all methods but RPBE": {"on_each_member's_sign": {"agree": 1, "disagree": 1}, "on_each_pair's_order": {"agree": 1, "disagree": 0}}, "all methods": {"on_each_member's_sign": {"agree": 1, "disagree": 1}, "on_each_pair's_order": {"agree": 1, "disagree": 0}}, "r²SCAN+rVV10 against rev-vdW-DF2": {"on_each_member's_sign": {"agree": 1, "disagree": 1}, "on_each_pair's_order": {"agree": 1, "disagree": 0}, "mean_difference": -0.06, "mean_absolute_difference_as_percent_of_the_mean_size": 27.7, "mean_absolute_difference_in_changes_between_members_as_percent_of_their_mean_size": 36.4}, "optB88-vdW against rev-vdW-DF2": {"on_each_member's_sign": {"agree": 2, "disagree": 0}, "on_each_pair's_order": {"agree": 1, "disagree": 0}, "mean_difference": 0.03, "mean_absolute_difference_as_percent_of_the_mean_size": 23.8, "mean_absolute_difference_in_changes_between_members_as_percent_of_their_mean_size": 31.2}, "RPBE against rev-vdW-DF2": {"on_each_member's_sign": {"agree": 2, "disagree": 0}, "on_each_pair's_order": {"agree": 1, "disagree": 0}, "mean_difference": 0.02, "mean_absolute_difference_as_percent_of_the_mean_size": 29.7, "mean_absolute_difference_in_changes_between_members_as_percent_of_their_mean_size": 39.0}}}, {"quantity": "the barrier, as the rise from the reactants to the highest of them, the top and the products, in eV", "methods_and_checks": ["Plane-wave PAW DFT. rev-vdW-DF2 made the structures and vibrations, from starts that learned potentials proposed, and r²SCAN+rVV10, optB88-vdW and RPBE are single points on those structures. optB88-vdW is close kin to rev-vdW-DF2, so their agreement shows little, and RPBE has no dispersion, so it binds large fragments too weakly. A star marks what is adsorbed. Each fragment is alone in its cell on a clean face, where a film that grows is crowded and rough. Energies are electronic, with no zero-point energy unless they say so. Against 15 barriers of small molecules on Ru, Rh, Ir and NiAl, derived from measurements (three are those of functionals that match molecular beams, one of them RPBE), the mean absolute error was 0.41 eV (46% of the mean size) in rev-vdW-DF2, 0.50 (55%) in r²SCAN+rVV10, 0.35 (39%) in optB88-vdW and 0.16 (18%) in RPBE. On average rev-vdW-DF2 put the 7 from the gas 0.56 eV (77%) too low, the 5 splittings on the surface 0.29 eV (31%) too low and the 3 recombinations 0.28 eV (22%) too high. In rev-vdW-DF2, 29 differences between them of over 0.2 eV (0.87 on average) were 58% off, and 86% had the right sign. So rev-vdW-DF2 missed our pass mark (0.2 eV and 25%, with differences under 50% off and 85% right in sign). RPBE met it. Trends between faces are barely tested. No measured case had a halogen, a precursor or a large ligand, or was on Mo or a silicide."], "members": [{"member": "Ir(111)", "rev-vdW-DF2": 0.64, "r²SCAN+rVV10": 0.44, "optB88-vdW": 0.81, "RPBE": 0.8}, {"member": "RuAl(100)", "note": "The top had the program's warning on its electronic state: density in vacuum. ", "rev-vdW-DF2": 1.42, "r²SCAN+rVV10": 1.5, "optB88-vdW": 1.4, "RPBE": 1.4}], "agreement": {"margin": 0.05, "all methods but RPBE": {"on_each_member's_sign": {"agree": 2, "disagree": 0}, "on_each_pair's_order": {"agree": 1, "disagree": 0}}, "all methods": {"on_each_member's_sign": {"agree": 2, "disagree": 0}, "on_each_pair's_order": {"agree": 1, "disagree": 0}}, "r²SCAN+rVV10 against rev-vdW-DF2": {"on_each_member's_sign": {"agree": 2, "disagree": 0}, "on_each_pair's_order": {"agree": 1, "disagree": 0}, "mean_difference": -0.06, "mean_absolute_difference_as_percent_of_the_mean_size": 13.6, "mean_absolute_difference_in_changes_between_members_as_percent_of_their_mean_size": 35.9}, "optB88-vdW against rev-vdW-DF2": {"on_each_member's_sign": {"agree": 2, "disagree": 0}, "on_each_pair's_order": {"agree": 1, "disagree": 0}, "mean_difference": 0.075, "mean_absolute_difference_as_percent_of_the_mean_size": 9.2, "mean_absolute_difference_in_changes_between_members_as_percent_of_their_mean_size": 24.4}, "RPBE against rev-vdW-DF2": {"on_each_member's_sign": {"agree": 2, "disagree": 0}, "on_each_pair's_order": {"agree": 1, "disagree": 0}, "mean_difference": 0.07, "mean_absolute_difference_as_percent_of_the_mean_size": 8.7, "mean_absolute_difference_in_changes_between_members_as_percent_of_their_mean_size": 23.1}}}]}